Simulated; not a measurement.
{"formula": "BiMg2FeO6", "space_group": "R3", "property": "spontaneous polarisation and its reversal", "method": {"name": "r²SCAN+U (U = 2.5 eV on Fe), by the Berry phase along a path from a relaxed non-polar structure, at 0 K", "program": "The DFT code, with our own scripts for that structure, the path, the branch and the barrier", "known_error": "In our tests on 22 ferroelectric phases, the polarisation at 0 K was typically 28% from the one measured at finite temperature and usually too high, by half or more in all five with barriers under 5 meV per atom. At worst it was 6.6 times the measured one in SrBi₂Ta₂O₉ and 3.5 times in Sn₂P₂S₆, or 1.9 and 2.3 times other published values, which we took up only after seeing those misses. No measurement tests the barrier or the field."}, "notes": ["The polarisation is the change from the reference, a non-polar structure halfway to the reversed crystal, on the one branch that the Berry phase follows over 10 points of a path from there to the crystal, which are interpolated and not relaxed. It is the charge that this route carries, and one that moves other atoms, or turns whole molecules, can give another size or the opposite sign.", "The reference was relaxed with its symmetry held, and is given with its own axes, origin and order of sites.", "The shifts of the crystal's sites run from the reference to the crystal, and are measured from the mean of the O atoms.", "The ideal field comes from the path's steepest slope of the energy against the polarisation, with the whole crystal turning over at once. Real crystals switch at far lower fields, by moving the walls between domains, if they don't break down first.", "The search went on to far references, which take a large shear, or a shift of over 1.2 Å for some atom or 0.56 Å as a root mean square.", "Of four far references that were found, DFT was given only the two that a learned potential, PET-OMat, chose after relaxing each itself. No value here is the potential's.", "References were sought only in the cell of the crystal's magnetic order. An antipolar order that needs a larger cell wasn't tried, and could lie far lower, even below the crystal.", "Where a cation has a lone pair, as Pb, Bi and Sn can, r²SCAN can greatly overstate the polar distortion, as it did in PbTiO₃ and Sn₂P₂S₆.", "The values leave out spin–orbit coupling.", "The remaining notes are on the crystal's structure and ground state.", "In our tests on oxides, the gap in r²SCAN with a U missed measured ones by 0.5 eV on average, and was about as often too wide as too narrow.", "r²SCAN+U can choose the wrong magnetic order, or give one to a crystal that really has none."], "caution": "Some of these results are doubtful; see the notes after them.", "values": {"spontaneous_polarisation_μC_per_cm2": 80.8, "switching_barrier_upper_bound_meV_per_atom": 112, "polar_well_depth_upper_bound_meV_per_atom": 47.7, "ideal_switching_field_upper_bound_MV_per_cm": 69.1, "its_components_along_the_axes_μC_per_cm2": {"c": -80.8}, "quanta_between_branches_μC_per_cm2": {"c": 203}, "shifts_along_the_polarisation_Å": {"Bi": 0.28, "Mg1": 0.16, "Mg2": 1.57, "Fe": 0.32, "O1": 0.13, "O2": -0.13}, "reference_band_gap_eV": 1.31, "reference_energy_above_the_crystal_meV_per_atom": 47.7, "reference_structure": {"space_group": "R-3", "cell": {"a": 5.224, "c": 14.679}, "sites": [["Bi", "3a", 0, 0, 0], ["Mg", "6c", 0, 0, 0.1996], ["Fe", "3b", 0, 0, 0.5], ["O", "18f", 0.0135, 0.3726, 0.7602]]}}, "structure": {"cell": {"a": 5.235, "c": 14.054}, "sites": [["Bi", "3a", 0, 0, 0], ["Mg", "3a", 0, 0, 0.2082], ["Mg", "3a", 0, 0, 0.7088], ["Fe", "3a", 0, 0, 0.4973], ["O", "9b", 0.0091, 0.6986, 0.1042], ["O", "9b", 0.0391, 0.3707, 0.2687]], "relaxed_in": "r²SCAN+U (U = 2.5 eV on Fe)", "starting_structure": "a calculated one from the Alexandria database"}, "ground_state": {"method": "r²SCAN+U", "program": "dft", "energy_above_hull_meV_per_atom": 21, "magnetic_order": "antiferromagnetic"}, "notes_on_the_results": {"notes": ["The path has a hump, 47% of the way from the crystal to the reference. It may be far smaller or absent on a better path, and another route could be easier. Without the hump, the barrier would be the reference's own height.", "The path has a gap at every point that was calculated.", "A far one, in space group P-1, lies 291 meV per atom above the crystal. It gives no polarisation, since its moments aren't the crystal's."]}, "run_times": {"this_property": ["r²SCAN+U relaxation, 5 runs (20 atoms, spin-polarised): from 18 s (80 k-points, 4 steps) to 35 s (48 k-points, 9 steps) on 16 vCPUs (AMD EPYC), summing to 2.4 min.", "r²SCAN+U single point, 3 runs (20 atoms, 168 k-points, spin-polarised): 21 to 25 s each on 16 vCPUs (AMD EPYC), summing to 67 s.", "r²SCAN+U single point with band energies, 8 runs (20 atoms, 168 k-points, spin-polarised): from 19 s (bands at 15 k-points) to 44 s (bands at 288 k-points) on 16 vCPUs (AMD EPYC), summing to 4.0 min.", "r²SCAN+U single point with Berry-phase polarisation, 12 runs (20 atoms, 100 k-points, spin-polarised): 14 to 25 s each on 16 vCPUs (AMD EPYC), summing to 4.0 min.", "The learned potential PET-OMat, screening of polarisation-switching paths (20 atoms, 4 paths): 30 s on 4 vCPUs (AMD EPYC).", "Together these used 3.1 vCPU-hours."]}}